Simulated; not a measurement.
{"formula": "Ga2Al2Sn", "space_group": "P4/mbm", "property": "Bader charges", "method": {"name": "r²SCAN, with Bader's analysis of the density", "program": "our DFT code", "known_error": "In our tests on over 100 crystals, our DFT code's and VASP's mean charges of an element differed by 0.01 e in the median, and by about 0.3 e at most, in perchlorates, where our DFT code's match a calculation with all the electrons."}, "notes": ["A Bader charge is not an oxidation state: in a salt it's usually smaller, and in an alloy it also counts how the atoms share the space.", "Our own script averages the atoms' charges, and gives any maximum of the density on a bond between two like atoms of a non-metal or metalloid to those atoms.", "Electrons between the atoms, as in an electride, count as an atom's unless the density has a maximum there.", "The values leave out spin–orbit coupling.", "The remaining notes are on the crystal's structure and ground state.", "r²SCAN puts grey tin, the reference for Sn, about 0.1 eV per atom too far below white tin, the metal (against the real difference in Mehl et al., arXiv:2010.07168). So a metal's formation energy can be about 0.1 eV too high for each Sn atom, as our fit to measured intermetallics also finds, with a wide scatter. That changes its energy above the hull only where elemental Sn is a competing phase."], "structure": {"cell": {"a": 8.053, "c": 2.947}, "sites": [["Ga", "4g", 0.1635, 0.6635, 0], ["Al", "4h", 0.3694, 0.8694, 0.5], ["Sn", "2a", 0, 0, 0]], "relaxed_in": "r²SCAN", "starting_structure": "a calculated one from the Alexandria database"}, "values": {"mean_charges_e": {"Ga": -0.7, "Al": 0.65, "Sn": 0.09}, "mean_basin_volumes_Å3": {"Ga": 20.9, "Al": 14.7, "Sn": 24.3}}, "ground_state": {"method": "r²SCAN", "program": "our DFT code", "energy_above_hull_meV_per_atom": 164, "magnetic_order": "none"}, "run_times": {"this_property": ["Our DFT code, r²SCAN single point with Bader charges (10 atoms, 450 k-points): 28 s on 4 vCPUs (AMD EPYC)."]}}